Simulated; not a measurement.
{"formula": "SiC2N6H12F6", "space_group": "C2/m", "property": "effective masses", "method": {"name": "r²SCAN+rVV10 without spin–orbit coupling or phonons, as the bare bands' conductivity masses, averaged over each edge's carriers at 300 K", "program": "The DFT code and BoltzTraP2 26.3.1", "known_error": "We have no test on crystals of molecules, whose masses depend strongly on the functional, and whose real carriers often hop as small polarons."}, "notes": ["A carrier's mass is the harmonic mean over directions.", "The distance to the next band is the least at one k-point, among the states within 0.1 eV of the edge.", "Values are capped at 50 mₑ. A heavier mass is only rough, and the interpolation's noise can make it far too light.", "The remaining notes are on the crystal's structure and ground state.", "In a crystal of molecules, the gap in r²SCAN+rVV10 was typically 35 to 45% narrower than by G₀W₀ in our tests."], "values": {"electron_mass_mₑ": 1.0, "electron_masses_by_direction_mₑ": {"at 6° from [10−1]": 0.92, "along b": 0.95, "at 25° from the normal to the ab plane": 1.3}, "electron_density_of_states_mass_mₑ": 0.99, "effective_density_of_conduction_states_at_300_K_per_cm3": 2.5e+19, "conduction_bottom_at": "Γ", "distance_to_the_next_conduction_band_eV": 0.32, "hole_mass_mₑ": 2.3, "hole_masses_by_direction_mₑ": {"along b": 1.3, "along c": 2.0, "normal to the bc plane": "over 50"}, "hole_density_of_states_mass_mₑ": 4.6, "effective_density_of_valence_states_at_300_K_per_cm3": 2.5e+20, "valence_top_at": "Γ", "distance_to_the_next_valence_band_eV": 0.22}, "structure": {"cell": {"a": 12.541, "b": 7.257, "c": 5.814, "beta": 114.97}, "sites": [["Si", "2a", 0, 0, 0], ["C", "4i", 0.2771, 0, 0.7273], ["N", "4i", 0.3817, 0, 0.7185], ["N", "8j", 0.2243, 0.1587, 0.7276], ["H", "8j", 0.0735, 0.3799, 0.2566], ["H", "8j", 0.1466, 0.159, 0.7421], ["H", "8j", 0.232, 0.2208, 0.2527], ["F", "4i", 0.1481, 0, 0.1678], ["F", "8j", 0.0131, 0.1656, 0.8073]], "relaxed_in": "r²SCAN+rVV10", "starting_structure": "a measured one from the Crystallography Open Database"}, "ground_state": {"method": "r²SCAN+rVV10", "program": "dft", "energy_above_hull_meV_per_atom": 0, "magnetic_order": "none"}, "notes_on_the_results": {"notes": ["Holes, whose edge lies at Γ: 1.26 mₑ along b, 1.96 along c and 930 normal to the bc plane, with a harmonic mean of 2.30. Their density-of-states mass, with all bands and valleys, is 4.64 mₑ. At the edge's own wavevector, the next band lies 0.48 eV lower. Among the states within 0.1 eV of the edge, that vertical distance falls to about 0.22 eV.", "The remaining notes are on the crystal's structure and ground state.", "Its volume ends 6% smaller than in the measured structure from which it began. The calculation leaves out thermal and zero-point expansion."]}, "run_times": {"this_property": ["r²SCAN+rVV10 single point with band energies, 5 runs (27 atoms, 48 k-points): from 9 s (bands at 73 k-points) to 13 s (bands at 320 k-points) on 16 vCPUs (AMD EPYC), summing to 55 s.", "BoltzTraP2, band interpolation and Boltzmann transport (27 atoms, 4 bands, 566 irreducible k-points): 6 s on 4 vCPUs (Intel Xeon).", "Together these used 15 vCPU-minutes."]}}